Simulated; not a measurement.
{"formula": "WO3", "space_group": "P2_1/c", "property": "spin–orbit splittings at the band edges", "method": {"name": "r²SCAN with spin–orbit coupling", "program": "dft", "known_error": "In our tests on 11 semiconductors with no atom heavier than tellurium, r²SCAN's split-off energies were typically 5% under the measured ones (in Carrier and Wei, arXiv:cond-mat/0403409), while its gaps are usually too narrow, and its spin splittings have had only one test against measurement (Sakano et al., arXiv:1205.3005)."}, "notes": ["The bands, and so the gap, were made self-consistent with spin–orbit coupling, with no atom moved.", "The crystal has an inversion, which with time reversal keeps every level twofold, so no band's spins are split.", "Coordinates of k are in the reciprocal axes of the conventional cell.", "The remaining notes are on the crystal's structure and ground state.", "The gap in r²SCAN is typically 20 to 30% too narrow, by our tests."], "caution": "The crystal's structure or ground state is in some doubt; see the notes after the results.", "values": {"r²SCAN_gap_without_the_coupling_eV": 1.98, "r²SCAN_gap_with_the_coupling_eV": 1.91, "valence_top_at": "zone-boundary point k = (0.5, 0, 0)", "conduction_bottom_at": "Γ", "valence_spin_splitting_meV": 0, "valence_spin_splitting_coefficient_α_eV_Å": 0, "conduction_spin_splitting_meV": 0, "conduction_spin_splitting_coefficient_α_eV_Å": 0}, "measured": ["Measured on WO3 (phase not stated): band gap 2.8 eV (orthorhombic).", "Measured on WO3 (phase not stated): band gap 2.8 eV (indirect, approximate).", "Measured on WO3 (phase not stated): band gap 2.7 eV (indirect, approximate)."], "structure": {"cell": {"a": 3.879, "b": 7.634, "c": 7.402, "beta": 89.95}, "sites": [["W", "4e", 0.0525, 0.2189, 0.2511], ["O", "4e", -0.0016, 0.2849, 1.0018], ["O", "4e", 0.0054, 0.5094, 0.7144], ["O", "4e", 0.4937, 0.7378, 0.2504]], "relaxed_in": "r²SCAN", "starting_structure": "a calculated one from the Materials Project"}, "ground_state": {"method": "r²SCAN", "program": "dft", "energy_above_hull_meV_per_atom": 5, "magnetic_order": "none"}, "notes_on_the_results": {"notes": ["Without the coupling, neither edge is a threefold level that lies clear of the other bands, so no split-off energy is given.", "The remaining notes are on the crystal's structure and ground state.", "The crystal lies 5 meV per atom above another structure of this formula, a measured one (COD 2106293) in space group P-1."]}, "run_times": {"this_property": ["r²SCAN+SOC single point with band energies (16 atoms, 54 k-points, with a search for the band edges): 2.6 min on 16 vCPUs (AMD EPYC)."]}}